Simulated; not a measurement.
{"formula": "C15H14ClN5O4", "space_group": "C2/c", "property": "effective masses", "method": {"name": "r²SCAN+rVV10 without spin–orbit coupling or phonons, as the bare bands' conductivity masses, averaged over each edge's carriers at 300 K", "program": "The DFT code and BoltzTraP2 26.3.1"}, "notes": ["A carrier's mass is the harmonic mean over directions.", "The distance to the next band is the least at one k-point, among the states within 0.1 eV of the edge.", "A density-of-states mass gives the effective density of states at 300 K, and can lie under the conductivity mass where a band isn't parabolic.", "Values are capped at 50 mₑ. A heavier mass is only rough, and the interpolation's noise can make it far too light.", "Coordinates of k are in the reciprocal axes of the conventional cell.", "The remaining notes are on the crystal's structure and ground state.", "In a crystal of molecules, the gap in r²SCAN+rVV10 was typically 35 to 45% narrower than by G₀W₀ in our tests."], "structure": {"cell": {"a": 10.505, "b": 19.298, "c": 7.609, "beta": 108.02}, "sites": [["C", "4e", 0, 0.2192, 0.25], ["C", "8f", 0.0939, 0.112, 0.1941], ["C", "8f", 0.0938, 0.1841, 0.1907], ["C", "8f", 0.1559, 0.105, 0.6891], ["C", "8f", 0.1528, 0.4134, 0.4102], ["C", "8f", 0.1759, 0.4838, 0.4076], ["C", "8f", 0.2129, 0.006, 0.1421], ["C", "8f", 0.239, 0.3676, 0.3616], ["H", "4e", 0, 0.0237, 0.25], ["H", "4e", 0, 0.2754, 0.25], ["H", "8f", 0.069, 0.3942, 0.4508], ["H", "8f", 0.0883, 0.1392, 0.7297], ["H", "8f", 0.1116, 0.4785, 0.9439], ["H", "8f", 0.1682, 0.2109, 0.1447], ["H", "8f", 0.2263, 0.312, 0.3645], ["H", "8f", 0.2585, 0.1071, 0.1138], ["O", "8f", 0.0794, 0.3517, 0.9008], ["O", "8f", 0.0887, 0.2656, 0.6838], ["N", "4e", 0, 0.0776, 0.25], ["N", "8f", 0.1305, 0.0371, 0.6904], ["N", "8f", 0.1882, 0.0766, 0.1421], ["Cl", "4e", 0, 0.6921, 0.25]], "relaxed_in": "r²SCAN+rVV10", "starting_structure": "a measured one from the Crystallography Open Database"}, "values": {"electron_mass_mₑ": 6.2, "electron_masses_by_direction_mₑ": {"at 9° from [10−1]": 3.0, "at 10° from [101]": 6.6, "along b": "over 50"}, "electron_density_of_states_mass_mₑ": 6.7, "effective_density_of_conduction_states_at_300_K_per_cm3": 4.3e+20, "conduction_bottom_at": "zone-boundary point k = (0.5, 0.5, 0)", "distance_to_the_next_conduction_band_eV": 0.1, "hole_mass_mₑ": 23, "hole_masses_by_direction_mₑ": {"at 6° from a": 11, "at 6° from the normal to the ab plane": 35, "along b": "over 50"}, "hole_density_of_states_mass_mₑ": 14, "effective_density_of_valence_states_at_300_K_per_cm3": 1.3e+21, "valence_top_at": "near k = (0.5, 0, 0.2)", "distance_to_the_next_valence_band_eV": 0.0}, "ground_state": {"method": "r²SCAN+rVV10", "program": "dft", "energy_above_hull_meV_per_atom": 416, "magnetic_order": "none"}, "notes_on_the_results": {"notes": ["Electrons, whose edge lies at the zone-boundary point k = (0.5, 0.5, 0): 3.02 mₑ at 9° from [10−1], 6.60 at 10° from [101] and 1000 along b, with a harmonic mean of 6.21. Their density-of-states mass, with all bands and valleys, is 6.67 mₑ. At the edge's own wavevector, the next band lies 0.27 eV higher. Among the states within 0.1 eV of the edge, that vertical distance falls to about 0.10 eV.", "The valence band comes within 0.02 eV of its top at the zone-boundary point k = (0.5, 0.5, 0) too.", "Holes, whose edge lies at a point near k = (0.5, 0, 0.2): 11.3 mₑ at 6° from a, 34.6 at 6° from the normal to the ab plane and 86 along b, with a harmonic mean of 23.2. Their band comes within 0.02 eV of that edge at the zone-boundary point k = (0.5, 0.5, 0), where the gap counts as direct. Their density-of-states mass, with all bands and valleys, is 13.6 mₑ. At the edge's own wavevector, the next band lies 0.06 eV lower. Among the states within 0.1 eV of the edge, that vertical distance falls to zero.", "The remaining notes are on the crystal's structure and ground state.", "Its volume ends 6% smaller than in the measured structure from which it began. The calculation leaves out thermal and zero-point expansion."], "on_the_method": {"known_error": "We have no test on crystals of molecules or on bands as narrow as its electrons' and holes', whose masses depend strongly on the functional, and whose real carriers often hop as small polarons."}}, "run_times": {"this_property": ["r²SCAN+rVV10 single point with band energies, 6 runs (78 atoms, 20 k-points): from 14 s (bands at 2 k-points) to 2.5 min (bands at 320 k-points) on 16 vCPUs (Intel Xeon), summing to 8.1 min.", "BoltzTraP2, band interpolation and Boltzmann transport (78 atoms, 6 bands, 266 irreducible k-points): 3 s on 4 vCPUs (AMD EPYC).", "Together these used 2.2 vCPU-hours."]}}